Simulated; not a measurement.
{"formula": "CsCoSbCl6", "space_group": "P312", "property": "band gap", "method": {"name": "HSE06, without phonons or spin–orbit coupling, but for the values that name the coupling", "program": "dft", "known_error": "In our tests on 44 magnetic insulators of 3d metals, HSE06 missed the measured gap, mostly an edge of absorption, by 0.7 eV on average, and was usually too wide."}, "notes": ["HSE06's band edges were sought on its k-mesh, at points where the ground state's bands lie at or near their edges, and where its own levels pointed to a narrower gap. So a place that symmetry doesn't fix is usually taken from those bands, and is only rough.", "Excitations within a partly filled d shell can absorb light far below this gap.", "That is with the moments along c, and is only an estimate, since a magnet's band edges may be other states in the two methods.", "Coordinates of k are in the reciprocal axes of the conventional cell.", "The remaining notes are on the crystal's structure and ground state.", "r²SCAN+U+rVV10 can choose the wrong magnetic order, or give one to a crystal that really has none."], "caution": "The crystal's structure or ground state is in some doubt; see the notes after the results.", "values": {"band_gap_eV": 3.48, "gap_type": "direct", "valence_top_at": "near k = (0.67, −0.33, 0.33)", "conduction_bottom_at": "near k = (0.67, −0.33, 0.33)", "least_direct_gap_eV": 3.48, "band_gap_with_spin_orbit_eV": 3.46, "sizes_of_the_largest_moments_within_atomic_spheres_μB": {"Co": 2.69}}, "structure": {"cell": {"a": 6.618, "c": 7.747}, "sites": [["Cs", "1a", 0, 0, 0], ["Co", "1d", "1/3", "2/3", 0.5], ["Sb", "1f", "2/3", "1/3", 0.5], ["Cl", "6l", 0.0229, 0.3743, 0.6858]], "relaxed_in": "r²SCAN+U+rVV10 (U = 2.3 eV on Co)", "starting_structure": "a calculated one from the Alexandria database"}, "ground_state": {"method": "r²SCAN+U+rVV10", "program": "dft", "energy_above_hull_meV_per_atom": 72, "band_gap_eV": 2.57, "band_gap_with_spin_orbit_eV": 2.55, "magnetic_order": "ferromagnetic", "kind_of_order_is_decided_in_this_method": false}, "notes_on_the_results": {"notes": ["Both edges belong to the minority spin.", "The conduction bands are as low at a point near k = (0.67, −0.33, 0.17), to within 0.01 eV.", "The gap with spin–orbit coupling is HSE06's, less the 0.02 eV that the coupling takes from the gap in r²SCAN+U+rVV10 on this structure.", "The remaining notes are on the crystal's structure and ground state.", "The magnetic order is undecided, since the lowest states are too close to rank with confidence."]}, "run_times": {"this_property": ["HSE06 single point with band energies (9 atoms, 24 k-points, bands at 3 k-points, spin-polarised): 75 s on 16 vCPUs (Intel Xeon)."]}}